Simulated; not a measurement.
{"formula": "TlBaPb2Cl8", "space_group": "Pmmm", "property": "band gap", "method": {"name": "HSE06, without phonons or spin–orbit coupling, but for the values that name the coupling", "program": "dft", "known_error": "We have no test on such magnets, and in our tests on 44 magnetic insulators of 3d metals HSE06 missed the measured gap by 0.7 eV on average."}, "notes": ["Whether the gap is direct is judged in the zone of the magnetic cell, which is twice as large as the crystal's primitive cell and folds its bands.", "That is with the moments along c, and is only an estimate, since a magnet's band edges may be other states in the two methods.", "The remaining notes are on the crystal's structure and ground state.", "r²SCAN+rVV10 can choose the wrong magnetic order, or give one to a crystal that really has none."], "values": {"band_gap_eV": 0.81, "gap_type": "indirect", "least_direct_gap_eV": 0.9, "band_gap_with_spin_orbit_eV": 0.82, "sizes_of_the_largest_moments_within_atomic_spheres_μB": {"Tl": 0.33}}, "structure": {"cell": {"a": 5.044, "b": 7.012, "c": 9.789}, "sites": [["Tl", "1a", 0, 0, 0], ["Ba", "1c", 0, 0, 0.5], ["Pb", "2t", 0.5, 0.5, 0.2416], ["Cl", "2o", 0.5, 0.244, 0], ["Cl", "2p", 0.5, 0.2591, 0.5], ["Cl", "4u", 0, 0.2574, 0.2381]], "relaxed_in": "r²SCAN+rVV10", "starting_structure": "a calculated one from the Alexandria database"}, "ground_state": {"method": "r²SCAN+rVV10", "program": "dft", "energy_above_hull_meV_per_atom": 89, "band_gap_eV": 0.25, "band_gap_with_spin_orbit_eV": 0.26, "magnetic_order": "antiferromagnetic"}, "notes_on_the_results": {"notes": ["The gap with spin–orbit coupling is HSE06's, plus the 0.01 eV that the coupling adds to the gap in r²SCAN+rVV10 on this structure.", "The coupling changes the ground state's gap by at most a third, and on average narrows its direct gaps by under a third of the least one, so the bands are taken not to be inverted by it.", "The remaining notes are on the crystal's structure and ground state.", "The crystal's relaxation began in space group P2/m with 12 atoms in the primitive cell, and ended within 0.03 Å of the higher symmetry of space group Pmmm."]}, "run_times": {"this_property": ["HSE06 single point with band energies, 2 runs (24 atoms, 12 k-points, spin-polarised): 49 s (bands at 10 k-points) and 58 s (bands at 9 k-points) on 32 vCPUs (Intel Xeon)."]}}